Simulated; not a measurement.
{"material": "amorphous SiO₂/largely crystalline HfO₂ with an oxide layer of 50% La and 50% Th", "family": "dipole layers between amorphous silica and largely crystalline hafnia", "design": {"dopant": "Th", "codopant": "La", "share": 50}, "added_cations_1e14_per_cm2": {"La": 3.63, "Th": 3.63}, "method": "Learned potentials made this structure. NEP89 quenched the two films, and PET-MAD relaxed them, and then, with every mass set to 25 u, melted the middle of the stack at 5000 K, held it at 3200 K for 4.5 ps, cooled it to 1400 K in 9 ps and then to 100 K, and relaxed it. r²SCAN at 500 eV (PAW, Γ point, dipole correction) then relaxed it for up to 12 steps, towards 0.12 eV/Å. Atoms tagged 0 stayed where the potentials put them, and those tagged 2 moved as one body. The undoped stacks' and crystalline oxides' values were calculated beforehand in the DFT code, with the same PAW files. A threshold shift is the vacuum step of a blank, which is the same stack with a layer of HfO₂, less this stack's.", "check_against_measurements": "This method missed its check: for six elements, differences between mean shifts were 0.32 V off, where 0.25 was allowed and predicting no change gives 0.44. That supports a large change's direction, and not its size. The other quantities are unchecked. No measured shift was compared for Th.", "limits": "There is no silicon channel, gate metal or fixed charge, and the layer was put at the interface by hand. The potentials have no explicit long-range electrostatics. PET-MAD's energies favour large dipoles more than r²SCAN's do, so it probably exaggerates differences between layers. The slab's free faces can set its gap. The melt's height is fixed by an assumed volume for each oxide, which the added thickness mostly repeats.", "note": "This is one small glass. Its step scatters from glass to glass by 0.6 to 1.2 V, depending on the layer, so only the mean of many is a prediction. A state's shares are as the DFT code divides it among the atoms, and another division would give other shares.", "zero_of_the_shifts": "The blank only adds HfO₂ to HfO₂, which should shift nothing, yet its vacuum step lies 0.26 ± 0.05 V from that of the stack with no layer, for an unknown cause. So the zero of these shifts is unsure by about that much, and those from the blank were mostly more negative than the measured ones.", "threshold_shift_of_all_cells_V": {"mean": -0.472, "standard_error": 0.069, "cells": 128, "mean_from_the_stack_with_no_layer": -0.207}, "r2SCAN": {"vacuum_step_hafnia_less_silica_eV": -1.716, "slab_gap_eV": 3.979, "highest_filled_state_shares": {"Si": 0.03, "O": 0.93, "Hf": 0.0, "La": 0.03, "Th": 0.0}, "lowest_empty_state_shares": {"Si": 0.02, "O": 0.49, "Hf": 0.05, "La": 0.1, "Th": 0.35}, "threshold_shift_V": 0.476, "largest_force_left_eV_per_angstrom": 0.096, "dopants": {"La": {"effective_coordination_number": 4.65, "oxygen_bond_angstrom": 2.368, "share_of_its_oxygens_on_Si": 0.75, "share_of_its_oxygens_on_Hf": 0.35}, "Th": {"effective_coordination_number": 5.79, "oxygen_bond_angstrom": 2.373, "share_of_its_oxygens_on_Si": 0.65, "share_of_its_oxygens_on_Hf": 0.4}}, "Si_O_Si_bridges": 36, "oxygens_on_one_Si": 24, "O_O_bonds": 0}, "structure_from_the_learned_potentials": {"cell_angstrom": [10.5, 10.5, 30.0], "elements": "Si Si O O O O Si Si O Si Si Si O O Si O O O O O Si Si Si O Si Si O O Si Si O Si O O O O O Si Si O O O O O O O O O O O Si O Si O O O Si O O O Si O O O O O O O O Si Si O O O O O Hf Hf Hf O O O Hf O O O O O Hf O Hf O Hf O O O O Hf O O Hf O Hf Hf Hf O O Hf Hf O Hf O O O O O Hf O O O O O Hf Hf Hf O Hf O Hf O O O O O O Hf O O O O O Hf O Hf O La O O Th Th La O Th O O O O O O O O O La O La Th", "tags": "1110111010001000001010101001111100010000111001100100101001011110011001011121111112121222212121211222122211121122221211122121211222111122222211211111111111111111111111", "positions_angstrom": [[4.294, 2.96, 14.291], [8.396, 0.791, 9.31], [1.947, 5.804, 9.776], [2.651, 1.291, 7.352], [0.355, 8.171, 13.656], [6.93, 7.364, 12.803], [0.337, 9.206, 10.265], [8.625, 1.405, 6.242], [3.871, 3.957, 15.574], [2.862, 2.906, 7.282], [1.826, 6.92, 8.635], [10.411, 3.842, 6.193], [10.037, 8.05, 11.038], [6.499, 3.457, 7.516], [7.624, 4.631, 7.56], [4.256, 3.054, 6.361], [7.015, 5.874, 6.736], [8.949, 10.359, 5.82], [9.674, 10.393, 9.849], [7.37, 8.236, 5.694], [10.077, 4.076, 17.669], [3.783, 0.12, 7.389], [2.589, 4.338, 10.064], [3.461, 9.398, 6.358], [6.905, 8.764, 11.867], [7.291, 8.768, 8.9], [8.755, 1.414, 7.886], [4.737, 2.091, 11.119], [1.163, 7.743, 15.013], [7.901, 3.793, 10.325], [0.84, 0.86, 19.009], [5.049, 3.587, 11.558], [2.096, 7.242, 5.489], [6.136, 8.044, 8.01], [7.091, 1.838, 5.756], [1.257, 0.357, 14.999], [9.135, 4.276, 7.105], [0.604, 6.722, 5.976], [6.324, 7.329, 6.547], [3.176, 3.6, 8.741], [0.45, 4.71, 12.912], [0.098, 8.305, 16.189], [8.083, 2.168, 10.146], [7.843, 4.937, 9.123], [9.776, 2.42, 5.61], [7.326, 8.122, 10.384], [1.232, 10.066, 11.334], [1.421, 3.504, 6.776], [3.222, 7.095, 7.812], [9.254, 4.232, 11.155], [3.409, 7.758, 6.334], [8.639, 8.682, 7.941], [6.762, 7.304, 14.46], [4.869, 7.239, 5.825], [1.323, 8.397, 9.227], [10.0, 7.893, 5.711], [8.78, 8.806, 6.293], [4.077, 0.146, 15.798], [7.026, 10.352, 9.148], [6.56, 4.072, 11.156], [0.136, 3.553, 11.809], [8.156, 9.649, 12.449], [1.379, 3.464, 10.741], [5.224, 0.85, 7.165], [3.758, 9.966, 8.85], [1.493, 6.183, 15.176], [5.481, 9.453, 11.872], [0.204, 5.249, 5.356], [0.657, 6.54, 7.594], [2.572, 10.088, 15.734], [5.748, 2.313, 6.644], [10.365, 2.146, 12.534], [0.96, 2.51, 21.005], [3.676, 2.488, 20.911], [7.918, 2.464, 24.639], [8.902, 2.459, 20.68], [8.943, 7.294, 16.814], [4.756, 4.23, 20.481], [4.755, 7.746, 20.48], [5.992, 5.984, 14.964], [6.2, 2.394, 20.816], [2.668, 5.969, 24.632], [10.161, 7.659, 20.504], [10.359, 2.467, 24.582], [0.887, 7.963, 18.968], [7.92, 5.963, 24.634], [2.661, 9.468, 24.636], [10.313, 7.72, 22.625], [9.064, 7.716, 24.212], [8.361, 7.08, 14.875], [6.477, 9.464, 23.111], [8.075, 9.265, 17.163], [9.065, 0.713, 24.214], [8.774, 7.544, 18.905], [7.59, 4.21, 22.822], [6.225, 9.509, 20.948], [0.966, 9.528, 20.961], [3.811, 0.715, 24.212], [5.063, 0.714, 22.627], [7.592, 0.712, 22.826], [2.318, 2.417, 19.446], [5.064, 7.713, 22.625], [3.811, 7.717, 24.209], [3.814, 4.216, 24.213], [10.034, 0.715, 20.545], [6.206, 0.522, 18.848], [2.553, 8.589, 15.097], [1.228, 5.969, 23.106], [7.507, 9.384, 19.226], [3.442, 0.805, 19.019], [6.478, 5.963, 23.11], [7.591, 7.715, 22.824], [5.063, 4.214, 22.629], [10.315, 0.715, 22.626], [3.68, 9.492, 20.8], [10.36, 5.968, 24.579], [2.262, 9.538, 19.253], [6.261, 7.699, 19.107], [3.47, 3.94, 18.778], [2.341, 7.719, 22.817], [2.343, 0.718, 22.82], [6.163, 5.899, 20.977], [6.477, 2.461, 23.112], [7.412, 2.323, 19.129], [1.225, 9.468, 23.106], [8.953, 9.429, 20.636], [4.863, 0.673, 20.514], [10.355, 9.468, 24.581], [1.228, 2.467, 23.108], [2.666, 2.468, 24.637], [8.788, 4.006, 18.694], [8.756, 0.727, 18.816], [8.889, 5.837, 20.689], [3.709, 5.972, 20.457], [5.102, 9.464, 24.579], [9.065, 4.212, 24.209], [5.108, 2.464, 24.585], [5.11, 5.968, 24.585], [7.913, 9.464, 24.644], [2.342, 4.217, 22.822], [0.9, 5.922, 20.869], [10.064, 4.182, 20.598], [10.314, 4.213, 22.623], [7.385, 5.966, 19.328], [0.769, 3.941, 18.84], [9.439, 6.634, 12.538], [2.899, 2.373, 13.801], [1.914, 10.002, 17.228], [10.142, 10.463, 13.112], [6.337, 0.264, 15.875], [2.251, 6.096, 18.595], [5.613, 2.203, 14.91], [5.977, 4.31, 16.43], [8.869, 0.435, 15.046], [7.42, 5.928, 17.252], [6.259, 8.745, 14.995], [10.192, 5.593, 17.137], [10.355, 2.898, 16.608], [3.528, 7.999, 18.79], [4.995, 3.876, 13.15], [3.882, 4.583, 10.98], [7.062, 2.394, 17.096], [3.749, 0.082, 10.952], [6.173, 4.238, 18.929], [1.456, 3.892, 14.835], [10.155, 0.281, 16.829]]}, "structure_after_r2SCAN": {"cell_angstrom": [10.5, 10.5, 30.0], "elements": "Si Si O O O O Si Si O Si Si Si O O Si O O O O O Si Si Si O Si Si O O Si Si O Si O O O O O Si Si O O O O O O O O O O O Si O Si O O O Si O O O Si O O O O O O O O Si Si O O O O O Hf Hf Hf O O O Hf O O O O O Hf O Hf O Hf O O O O Hf O O Hf O Hf Hf Hf O O Hf Hf O Hf O O O O O Hf O O O O O Hf Hf Hf O Hf O Hf O O O O O O Hf O O O O O Hf O Hf O La O O Th Th La O Th O O O O O O O O O La O La Th", "tags": "1110111010001000001010101001111100010000111001100100101001011110011001011121111112121222212121211222122211121122221211122121211222111122222211211111111111111111111111", "positions_angstrom": [[4.393, 2.815, 14.312], [8.397, 0.788, 9.309], [1.955, 5.801, 9.775], [2.651, 1.291, 7.352], [0.434, 8.13, 13.665], [7.039, 7.248, 12.804], [0.353, 9.212, 10.248], [8.625, 1.405, 6.242], [4.001, 3.801, 15.612], [2.862, 2.906, 7.282], [1.826, 6.92, 8.635], [10.411, 3.842, 6.193], [10.068, 8.072, 11.053], [6.499, 3.457, 7.516], [7.624, 4.631, 7.56], [4.256, 3.054, 6.361], [7.015, 5.874, 6.736], [8.949, 10.359, 5.82], [9.684, 10.399, 9.852], [7.37, 8.236, 5.694], [10.225, 3.884, 17.707], [3.783, 0.12, 7.389], [2.553, 4.311, 10.059], [3.461, 9.398, 6.358], [6.956, 8.678, 11.896], [7.291, 8.768, 8.9], [8.755, 1.414, 7.886], [4.701, 2.021, 11.103], [1.242, 7.625, 14.997], [7.863, 3.782, 10.318], [0.974, 0.649, 19.05], [5.007, 3.512, 11.554], [2.096, 7.242, 5.489], [6.136, 8.044, 8.01], [7.091, 1.838, 5.756], [1.358, 0.192, 15.058], [9.135, 4.276, 7.105], [0.604, 6.722, 5.976], [6.324, 7.329, 6.547], [3.176, 3.6, 8.741], [0.483, 4.625, 12.887], [0.208, 8.144, 16.214], [8.07, 2.161, 10.138], [7.843, 4.937, 9.123], [9.776, 2.42, 5.61], [7.354, 8.113, 10.382], [1.262, 10.057, 11.323], [1.421, 3.504, 6.776], [3.222, 7.095, 7.812], [9.204, 4.194, 11.196], [3.409, 7.758, 6.334], [8.639, 8.682, 7.941], [6.88, 7.13, 14.462], [4.869, 7.239, 5.825], [1.326, 8.4, 9.208], [10.0, 7.893, 5.711], [8.78, 8.806, 6.293], [4.194, -0.015, 15.791], [7.026, 10.352, 9.148], [6.488, 4.034, 11.097], [0.106, 3.491, 11.783], [8.177, 9.578, 12.51], [1.296, 3.437, 10.657], [5.224, 0.85, 7.165], [3.758, 9.966, 8.85], [1.506, 6.053, 15.092], [5.52, 9.34, 11.942], [0.204, 5.249, 5.356], [0.657, 6.54, 7.594], [2.695, 9.919, 15.758], [5.748, 2.313, 6.644], [10.375, 2.088, 12.53], [1.096, 2.281, 21.058], [3.812, 2.264, 20.975], [8.053, 2.236, 24.688], [9.03, 2.249, 20.725], [9.066, 7.114, 16.834], [4.904, 4.005, 20.523], [4.898, 7.527, 20.529], [6.133, 5.792, 14.952], [6.339, 2.186, 20.87], [2.803, 5.741, 24.682], [10.288, 7.447, 20.545], [10.494, 2.239, 24.631], [1.01, 7.763, 19.017], [8.055, 5.735, 24.683], [2.796, 9.24, 24.686], [10.448, 7.492, 22.674], [9.199, 7.488, 24.261], [8.48, 6.91, 14.892], [6.612, 9.236, 23.161], [8.206, 9.059, 17.206], [9.2, 0.485, 24.263], [8.907, 7.329, 18.95], [7.726, 3.983, 22.872], [6.366, 9.274, 21.005], [1.106, 9.318, 21.012], [3.946, 0.487, 24.261], [5.199, 0.486, 22.676], [7.728, 0.484, 22.875], [2.466, 2.193, 19.506], [5.199, 7.485, 22.674], [3.947, 7.489, 24.258], [3.949, 3.988, 24.263], [10.176, 0.499, 20.587], [6.34, 0.31, 18.932], [2.658, 8.425, 15.105], [1.363, 5.741, 23.155], [7.646, 9.168, 19.264], [3.582, 0.586, 19.082], [6.613, 5.735, 23.16], [7.727, 7.487, 22.873], [5.199, 3.986, 22.678], [10.45, 0.487, 22.675], [3.817, 9.27, 20.85], [10.496, 5.74, 24.628], [2.409, 9.313, 19.288], [6.396, 7.477, 19.151], [3.603, 3.726, 18.856], [2.477, 7.491, 22.867], [2.478, 0.49, 22.87], [6.318, 5.669, 21.024], [6.612, 2.233, 23.161], [7.536, 2.101, 19.162], [1.36, 9.24, 23.156], [9.09, 9.208, 20.681], [5.001, 0.449, 20.567], [10.491, 9.24, 24.631], [1.363, 2.239, 23.158], [2.802, 2.24, 24.687], [8.923, 3.781, 18.71], [8.892, 0.512, 18.874], [9.027, 5.604, 20.726], [3.861, 5.752, 20.536], [5.238, 9.236, 24.629], [9.2, 3.984, 24.259], [5.244, 2.236, 24.635], [5.245, 5.74, 24.634], [8.048, 9.236, 24.694], [2.478, 3.989, 22.872], [1.04, 5.701, 20.907], [10.191, 3.951, 20.648], [10.449, 3.985, 22.673], [7.528, 5.746, 19.359], [0.9, 3.709, 18.889], [9.545, 6.576, 12.53], [2.993, 2.213, 13.85], [2.07, 9.804, 17.266], [10.189, 10.375, 13.112], [6.476, 0.098, 15.847], [2.361, 5.858, 18.715], [5.735, 2.055, 14.888], [6.144, 4.116, 16.421], [8.972, 0.306, 15.118], [7.563, 5.726, 17.278], [6.371, 8.549, 15.034], [10.35, 5.408, 17.204], [10.505, 2.726, 16.624], [3.665, 7.77, 18.849], [5.028, 3.75, 13.156], [3.803, 4.508, 11.048], [7.178, 2.159, 17.125], [3.787, -0.025, 10.986], [6.313, 4.021, 18.961], [1.536, 3.775, 14.797], [10.29, 0.104, 16.864]]}, "run_times": ["melt and quench of 2 cells with the learned potential PET-MAD, 64 runs (166 atoms): 2,621 to 6,286 s each on 4 vCPUs (AMD EPYC, Intel Xeon).", "r²SCAN relaxation, 128 runs (166 atoms): 142 to 2,035 s each on 16 vCPUs (AMD EPYC, Intel Xeon).", "HSE06 single point, 4 runs (166 atoms): 445 to 639 s each on 16 vCPUs (AMD EPYC)."]}